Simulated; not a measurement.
{"formula": "Na4Ce3NpS8", "space_group": "R-3m", "property": "Bader charges", "method": {"name": "r²SCAN, with Bader's analysis of the density", "program": "our DFT code", "known_error": "In our tests on over 100 crystals, our DFT code's and VASP's mean charges of an element differed by 0.01 e in the median, and by about 0.3 e at most, in perchlorates, where our DFT code's match a calculation with all the electrons."}, "notes": ["A Bader charge is not an oxidation state: in a salt it's usually smaller, and in an alloy it also counts how the atoms share the space.", "Our own script averages the atoms' charges, and gives any maximum of the density on a bond between two like atoms of a non-metal or metalloid to those atoms.", "The values leave out spin–orbit coupling.", "The remaining notes are on the crystal's structure and ground state.", "r²SCAN leaves the 4f electron of trivalent Ce at the Fermi level, which can make an insulator a metal. A partly filled 4f shell has several states in r²SCAN, and a calculation can end in one that is up to 0.1 eV per atom above the lowest.", "A partly filled 5f shell has several states in r²SCAN, and a calculation can end in one that is up to 0.1 eV per atom above the lowest, with another gap and another ranking of the magnetic orders.", "The ground state's moments on neptunium are the spins alone, without the orbital moments that spin–orbit coupling brings. The real moments on neptunium, and their order, may be quite different, or they may vanish.", "r²SCAN puts the filled 5f levels of neptunium too high and the empty ones too low, so the real gap may be much wider than r²SCAN's.", "The ground state's two gaps alone don't show whether spin–orbit coupling has inverted the bands.", "With spin–orbit coupling a gap in r²SCAN is usually too narrow, unless the bands are inverted, so it needn't be nearer the real one than the gap without.", "r²SCAN can choose the wrong magnetic order, or give one to a crystal that really has none."], "caution": "The crystal's structure or ground state is in some doubt; see the notes after the results.", "structure": {"cell": {"a": 8.308, "c": 19.836}, "sites": [["Na", "3a", 0, 0, 0], ["Na", "9e", 0.5, 0, 0], ["Ce", "9d", 0.5, 0, 0.5], ["Np", "3b", 0, 0, 0.5], ["S", "6c", 0, 0, 0.2453], ["S", "18h", 0.165, 0.835, 0.5778]], "relaxed_in": "r²SCAN", "starting_structure": "a calculated one from the Alexandria database"}, "values": {"mean_charges_e": {"Na": 0.87, "Ce": 1.87, "Np": 1.9, "S": -1.37}, "mean_basin_volumes_Å3": {"Na": 9.7, "Ce": 20.3, "Np": 21.2, "S": 34.3}}, "ground_state": {"method": "r²SCAN", "program": "our DFT code", "energy_above_hull_meV_per_atom": 0, "magnetic_order": "ferromagnetic", "kind_of_order_is_decided_in_this_method": false}, "notes_on_the_results": {"notes": ["The remaining notes are on the crystal's structure and ground state.", "The magnetic order is undecided, since the lowest states are too close to rank with confidence.", "The gap depends on the order: in r²SCAN and on the same k-points, another state, with opposed spins and no net moment, has a gap that is 0.11 eV wider."]}, "run_times": {"this_property": ["Our DFT code, r²SCAN single point with Bader charges (16 atoms, 98 k-points, spin-polarised): 32 s on 16 vCPUs (AMD EPYC)."]}}